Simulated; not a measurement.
{"formula": "VMnRu4Si2", "space_group": "R-3m", "property": "optical response and colour of a metal", "method": {"name": "r²SCAN", "program": "dft", "known_error": "In our tests on 21 metals, its reflectance near 633 nm missed the measured one by 4 percentage points in the median, but by 19 to 28 in copper, TiN and AuAl₂, and in an earlier test by 38 in VN."}, "notes": ["The spectrum is that of independent particles, without local fields or spin–orbit coupling. The free electrons' damping isn't calculated, but taken as 0.1 eV. The transitions between bands are smeared by 0.1 eV, and their lifetimes, which would smooth peaks and dips, are left out.", "A reflectance is a flat surface's at normal incidence, and the colour is that of its mirror reflection in daylight. They and ε are means over polarisations. The film is free-standing and has that mean ε, and the sunlight is AM1.5G. The sphere is far smaller than the wavelength, and a value for a range is a mean over photon energy.", "These are the figures of the magnetic order that is given, and can change much with that order. The plasma energy and colour can be far off if the moments are false.", "The lowest plasmon is taken as the first energy at which ε₁ rises through zero with an ε₂ under 2, or under 5 if that zero is sharp. The strongest peak of energy loss can lie far higher. Over 8 eV ε₁ often grazes zero, so the plasmon can be many eV wide, and another zero could have counted. Its energy hasn't been tested against measurement.", "The remaining notes are on the crystal's structure and ground state.", "r²SCAN can give a metal moments that are too large, or that the real one lacks, and can choose the wrong order."], "values": {"unscreened_plasma_energy_of_free_electrons_eV": 2.86, "least_unscreened_plasma_energy_over_polarisations_eV": 2.5, "polarisation_of_plasmon_and_onset": "across c", "lowest_plasmon_eV": 21.0, "interband_onset_eV": null, "reflectance_percent": {"450 nm": 58, "550 nm": 56, "633 nm": 55, "650 nm": 55}, "permittivity_at_633_nm": {"ε1": 23, "ε2": 29}, "interband_ε2": {"0.5 eV": 19, "0.75 eV": 14, "1 eV": 11, "1.25 eV": 14, "1.5 eV": 17, "2 eV": 28, "3 eV": 27, "5 eV": 11}, "colour_CIELAB": {"L*": 80, "a*": -1, "b*": -2, "C*": 2}, "sunlight_absorbed_by_an_opaque_piece_percent": 47, "daylight_through_a_10_nm_film_percent": 12, "width_of_hyperbolic_range_eV": 0.0, "absorption_of_a_small_sphere_in_water_um2_per_um3": {"400 to 700 nm": 6.5, "700 to 1350 nm": 1.9}, "mean_interband_ε2_from_800_to_2500_nm": 14}, "structure": {"cell": {"a": 4.169, "c": 20.447}, "sites": [["V", "3a", 0, 0, 0], ["Mn", "3b", 0, 0, 0.5], ["Ru", "6c", 0, 0, 0.1222], ["Ru", "6c", 0, 0, 0.3729], ["Si", "6c", 0, 0, 0.2483]], "relaxed_in": "r²SCAN", "starting_structure": "a guess, made by putting other elements into another crystal's structure, and relaxing or resizing it with learned potentials"}, "ground_state": {"method": "r²SCAN", "program": "dft", "energy_above_hull_meV_per_atom": 0, "magnetic_order": "ferromagnetic"}, "notes_on_the_results": {"notes": ["The free electrons' plasma energy is 2.86 eV (3.0 across c and 2.5 along c). The plasmon is given for light polarised across c, where the crystal conducts best. That polarisation's ε₁ first rises through zero at 0.54 eV, but with an ε₂ of 28 that is too damped to count as a plasmon. The lowest zero that is sharp, or has little loss, is the plasmon at 21.00 eV.", "Up to 8 eV, the mean ε₂ of the transitions between bands has a local peak of 35 at 2.5 eV. For light polarised across c, the ε₂ of the transitions between bands is already over 1 at 0.3 eV, the lowest energy that is looked at, so no onset is given. A clear window, in which it stays under 1 just above the plasmon, is looked for only where the plasmon lies under 5 eV.", "The absorption of a small sphere of it in water has no strong, clear peak between 0.5 and 5 eV, but rises to 48 μm² per μm³ by 5 eV. The sphere's plasmon needs ε₁ near −3.5 and a small ε₂.", "From 3.30 eV to 3.55 eV, ε₁ is negative for one polarisation and positive for another, and that is the widest of several such stretches. But to count as hyperbolic it has to be larger in size than ε₂ in both, and no such range is 0.05 eV wide. Within that stretch it comes nearest at 3.40 eV, where ε is −1.5 + 25i across c and 1.5 + 25i along c."]}, "run_times": {"this_property": ["r²SCAN single point with independent-particle optics (8 atoms, 1,600 k-points, 63 empty bands, k·p interpolation between the k-points, spin-polarised): 11 min on 16 vCPUs (AMD EPYC)."]}}